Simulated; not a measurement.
{"formula": "ScRhO3", "space_group": "P2_1/c", "property": "surface energy and band edges", "of": {"face": "(0 1 0)", "terminations": ["Sc2O2, with O at 1.12 Å beneath it as cut", "O, with O at 0.44 Å and 2 Rh at 0.74 Å beneath it as cut"]}, "method": {"name": "r²SCAN on a slab", "program": "dft"}, "notes": ["The cut breaks 16.0 Sc–O (2.06 to 2.75 Å) and 7.1 Rh–O (2.03 to 2.06 Å) bonds per nm², for the two new faces together.", "The slab's two sides differ, so its energy and stress are their means, and any pair of numbers is in the order of the terminations.", "The slab is bare and stoichiometric. A learned potential (PET-OMat) chose its cut.", "The remaining notes are on the crystal's structure and ground state.", "In our tests on compounds of Rh, Ir, Pd, Pt or Au with oxygen or a halogen, the gap in r²SCAN was typically 30 to 50% narrower than HSE06's, which may itself be too wide."], "caution": "Some of these results are doubtful; see the notes after them.", "values": {"mean_surface_energy_J_per_m2": null, "ionisation_energy_eV": null, "electron_affinity_eV": null}, "structure": {"cell": {"a": 7.466, "b": 7.45, "c": 10.293, "beta": 133.11}, "sites": [["Sc", "4e", 0.0639, 0.2342, 0.2891], ["Sc", "4e", 0.432, 0.7409, 0.7252], ["Rh", "2a", 0, 0, 0], ["Rh", "2b", 0.5, 0, 0], ["Rh", "2c", 0, 0, 0.5], ["Rh", "2d", 0.5, 0, 0.5], ["O", "4e", 0.0734, 0.7483, 0.9643], ["O", "4e", 0.1471, 0.5452, 0.7535], ["O", "4e", 0.2139, 0.5985, 0.2535], ["O", "4e", 0.2923, 0.1009, 0.5456], ["O", "4e", 0.3484, 0.0361, 0.1081], ["O", "4e", 0.4251, 0.25, 0.3899]], "relaxed_in": "r²SCAN", "starting_structure": "a calculated one from the Materials Project", "slab": {"atoms": 120, "thickness_A": 22.4, "surface_cell": {"a": 7.47, "b": 7.53, "gamma": 86.7}}}, "ground_state": {"method": "r²SCAN", "program": "dft", "energy_above_hull_meV_per_atom": 2, "magnetic_order": "none"}, "notes_on_the_results": {"notes": ["As cut, the slab has an electric field inside, from a polar cut or from charge that passes between its sides, and it wasn't relaxed. Another termination of this face needn't have one. Such a field tilts a slab's levels, and makes its energy depend on its thickness. So its figures are unreliable, and none is given as a value.", "The remaining notes are on the crystal's structure and ground state.", "An estimate puts this formula's other structure higher. It rests on a stored DFT result in the DFT code's r²SCAN+rVV10, shifted by a fit to the scale of the DFT code's r²SCAN. Only the shift depends on a structure that a learned potential relaxed."], "on_the_method": {"known_error": "None applies, since it gives no value."}}, "run_times": {"this_property": ["The learned potential PET-OMat, first guess at the structure, which DFT may not use (40 atoms): 12 s on 4 vCPUs (AMD EPYC).", "The learned potential PET-OMat, screening and relaxations of candidate slabs, 4 runs: from 91 s (at most 128 atoms, 1 face) to 12 min (at most 200 atoms, 4 faces) on 16 vCPUs (AMD EPYC), summing to 23 min.", "r²SCAN single point, 17 runs: from 11 s (40 atoms, 36 k-points) to 9.2 min (120 atoms, 64 k-points, cell with vacuum) on 16 vCPUs (AMD EPYC), summing to 42 min.", "r²SCAN relaxation in a fixed cell, 7 runs (cell with vacuum): from 52 s (80 atoms, 9 k-points, 6 steps) to 7.3 min (120 atoms, 25 k-points, 8 steps) on 16 vCPUs (AMD EPYC), summing to 17 min.", "r²SCAN single point with band energies, 3 runs (120 atoms, cell with vacuum): from 2.8 min (16 k-points, bands at 16 k-points) to 9.6 min (64 k-points, bands at 20 k-points) on 16 vCPUs (AMD EPYC), summing to 15 min.", "r²SCAN single point with band energies (40 atoms, 3×3×3 k-mesh, bands at 1 k-point): 17 s on 4 vCPUs (AMD EPYC).", "HSE06 single point with band energies (40 atoms, 3×3×3 k-mesh, bands at 1 k-point): 40 s on 16 vCPUs (AMD EPYC).", "HSE06 single point, 3 runs (80 atoms, 9 k-points, cell with vacuum): 4.0 to 6.0 min each on 16 vCPUs (AMD EPYC), summing to 14 min.", "Together these used 30 vCPU-hours.", "These runs were for 4 cuts of its faces together."]}}